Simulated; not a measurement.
{"series": "XPS lines: interstitial H in a stack of Al₂O₃ on 4H-SiC(0001), by its depth at interface 1, the Si face, (0001), of 4H-SiC under Al₂O₃", "what_changes": "its depth. The atom with the hole differs too, as each member says", "about": "These values are gathered from the members' own records, and the series may have further members that aren't given here. A pair of members is compared in the methods that have both. The methods disagree on it if two put it in opposite orders, each by more than any stated margin, and it's otherwise too close to tell if one is within that margin. Signs are counted likewise. A percentage is null where the mean size is within the margin. Agreement between methods doesn't show that they're right.", "quantities": [{"quantity": "the change that the defect makes in an atom's Al 2p binding energy, in eV, with the defect in charge +1", "methods_and_checks": ["XPS binding energies by ΔSCF in VASP 6.6.1, with plane waves to 420 eV and PAW potentials, in the screened hybrid HSE06, the meta-GGA r²SCAN and the GGA PBEsol, each self-consistent. A binding energy is the total energy with one core electron taken from one atom, less the ground state's, with the atoms held. The valence electrons relax about the hole. The hole is spherical and has no spin, and the other core electrons are frozen, so there are no multiplets, spin–orbit splittings, satellites or widths. The structures were relaxed beforehand in our DFT code's HSE06. The runs have the one k-point (¼, ¼, ¼). The electron leaves the cell, and the hole's periodic images are removed by this study's own solution of Komsa and Pasquarello's model, with the layers' calculated optical permittivities. That leaves a lone hole at its nearest interface, with the thick layer on each side going on for ever, and with any layer of under 8.5 Å between them as it is. No layer has free carriers. The defect has the lowest form that a search found near its site, from starts that were built by rule or proposed by learned potentials. It's named as it was built, and its bonds show what it became. Only a few of the added and near atoms have a hole. Most near ones were picked for a bond to an added atom or for the largest change of their potential in our DFT code, so they aren't typical. Each charge has the spin that a search for lower electronic states found in our DFT code, and keeps it with the hole. Of the charges that stayed at the defect, those given are up to three that HSE06 has lowest as the Fermi level crosses the gap of 4H-SiC, with the one at its top, and the neutral one of a bare O vacancy. None under −4 was tried, and those over +4 only for some impurities and added protons. The defect's own images are removed by that model too, with static permittivities, and its cell is lined up with the clean stack at the far atoms. Each binding energy is calculated as a difference from the same line in a gas, and put on an absolute scale by the measured Al 2p at 79.33 eV in Al(C₅H₇O₂)₃ (as given in Schaaf, Lawrence Berkeley Laboratory preprint LBL-4176, 1975, on an old scale that is probably about 0.2 eV low). A shift uses no measured value. The valence edge of 4H-SiC is its bulk's, at the layer's middle in the clean stack, in each functional's own bands, and a crystal's includes spin–orbit coupling. Its distance from this cell's last filled level is our DFT code's, with r²SCAN's for PBEsol. A measurement from the Fermi level is higher by that level's height over the edge. Against measurements, this study's HSE06 values (r²SCAN's at metals) were off on average by 0.32 eV (28.4%) in 55 shifts of atoms at interfaces or defects (with the right sign in 50 of the 51 of 0.3 eV or more), 0.33 eV (12.1%) in 16 shifts between layers (with the right sign in 16 of the 16 of 0.3 eV or more) and 0.42 eV (42% of a typical shift of 1 eV) in 38 lines counted from another element's or from a metal's Fermi level. Our marks are 25% with nine right signs in ten for each of the first two groups, and 0.5 eV for the third. By those, the first misses. Without GeO₂'s values, whose miss led us to change Ge's PAW file, the first group was 0.29 eV (26.6%) off, and the first misses. 49 more measured values have no calculated one. A measured peak's assignment to a bonding is itself often inferred, and some were measured on another shell, as Ga's and Ge's 3d. As a test of the frozen core, HSE06's shifts between gas molecules were set against all-electron ΔSCF in PySCF: Al 2p was, on average over 2 shifts, 0.15 eV (12%) off. Each value is one atom's, in one small model, and atoms of one bonding differ by a few tenths of an eV in a glass. The core is frozen but for the hole."], "members": [{"member": "interstitial H, 1.2 Å into the amorphous Al₂O₃ from interface 1: Al197, 3.0 Å from the defect's centre, with bonds to five O", "HSE06": 0.19, "r²SCAN": 0.19, "PBEsol": 0.18}, {"member": "interstitial H, 4.0 Å into the amorphous Al₂O₃ from interface 1: Al274, 4.1 Å from the defect's centre, with bonds to five O"}]}, {"quantity": "the change that the defect makes in an atom's O 1s binding energy, in eV, with the defect in charge +1", "methods_and_checks": ["XPS binding energies by ΔSCF in VASP 6.6.1, with plane waves to 420 eV and PAW potentials, in the screened hybrid HSE06, the meta-GGA r²SCAN and the GGA PBEsol, each self-consistent. A binding energy is the total energy with one core electron taken from one atom, less the ground state's, with the atoms held. The valence electrons relax about the hole. The hole is spherical and has no spin, and the other core electrons are frozen, so there are no multiplets, spin–orbit splittings, satellites or widths. The structures were relaxed beforehand in our DFT code's HSE06. The runs have the one k-point (¼, ¼, ¼). The electron leaves the cell, and the hole's periodic images are removed by this study's own solution of Komsa and Pasquarello's model, with the layers' calculated optical permittivities. That leaves a lone hole at its nearest interface, with the thick layer on each side going on for ever, and with any layer of under 8.5 Å between them as it is. No layer has free carriers. The defect has the lowest form that a search found near its site, from starts that were built by rule or proposed by learned potentials. It's named as it was built, and its bonds show what it became. Only a few of the added and near atoms have a hole. Most near ones were picked for a bond to an added atom or for the largest change of their potential in our DFT code, so they aren't typical. Each charge has the spin that a search for lower electronic states found in our DFT code, and keeps it with the hole. Of the charges that stayed at the defect, those given are up to three that HSE06 has lowest as the Fermi level crosses the gap of 4H-SiC, with the one at its top, and the neutral one of a bare O vacancy. None under −4 was tried, and those over +4 only for some impurities and added protons. The defect's own images are removed by that model too, with static permittivities, and its cell is lined up with the clean stack at the far atoms. Each binding energy is calculated as a difference from the same line in a gas, and put on an absolute scale by the measured O 1s at 539.9 eV in H₂O (as given in Huang, J. Chem. Theory Comput., 20, 7990, 2024). A shift uses no measured value. The valence edge of 4H-SiC is its bulk's, at the layer's middle in the clean stack, in each functional's own bands, and a crystal's includes spin–orbit coupling. Its distance from this cell's last filled level is our DFT code's, with r²SCAN's for PBEsol. A measurement from the Fermi level is higher by that level's height over the edge. Against measurements, this study's HSE06 values (r²SCAN's at metals) were off on average by 0.32 eV (28.4%) in 55 shifts of atoms at interfaces or defects (with the right sign in 50 of the 51 of 0.3 eV or more), 0.33 eV (12.1%) in 16 shifts between layers (with the right sign in 16 of the 16 of 0.3 eV or more) and 0.42 eV (42% of a typical shift of 1 eV) in 38 lines counted from another element's or from a metal's Fermi level. Our marks are 25% with nine right signs in ten for each of the first two groups, and 0.5 eV for the third. By those, the first misses. Without GeO₂'s values, whose miss led us to change Ge's PAW file, the first group was 0.29 eV (26.6%) off, and the first misses. 49 more measured values have no calculated one. A measured peak's assignment to a bonding is itself often inferred, and some were measured on another shell, as Ga's and Ge's 3d. Of the shifts in the first two groups, O's 12 were 0.50 eV (32.1%) off. As a test of the frozen core, HSE06's shifts between gas molecules were set against all-electron ΔSCF in PySCF: O 1s was, on average over 15 shifts, 0.02 eV (1%) off. Each value is one atom's, in one small model, and atoms of one bonding differ by a few tenths of an eV in a glass. The core is frozen but for the hole."], "members": [{"member": "interstitial H, 1.2 Å into the amorphous Al₂O₃ from interface 1: O162, bonded to the added H, with bonds to one Al, one H and one Si", "HSE06": 3.74, "r²SCAN": 3.7, "PBEsol": 3.5}, {"member": "interstitial H, 1.2 Å into the amorphous Al₂O₃ from interface 1: O238, 4.5 Å from the defect's centre, with bonds to four Al", "r²SCAN": 0.28, "PBEsol": 0.26}, {"member": "interstitial H, 4.0 Å into the amorphous Al₂O₃ from interface 1: O199, 5.4 Å from the defect's centre, with bonds to three Al"}, {"member": "interstitial H, 4.0 Å into the amorphous Al₂O₃ from interface 1: O226, bonded to the added H, with bonds to two Al and one H"}]}, {"quantity": "the change that the defect makes in an atom's Al 2p binding energy, in eV, with the defect in charge −1", "methods_and_checks": ["XPS binding energies by ΔSCF in VASP 6.6.1, with plane waves to 420 eV and PAW potentials, in the screened hybrid HSE06, the meta-GGA r²SCAN and the GGA PBEsol, each self-consistent. A binding energy is the total energy with one core electron taken from one atom, less the ground state's, with the atoms held. The valence electrons relax about the hole. The hole is spherical and has no spin, and the other core electrons are frozen, so there are no multiplets, spin–orbit splittings, satellites or widths. The structures were relaxed beforehand in our DFT code's HSE06. The runs have the one k-point (¼, ¼, ¼). The electron leaves the cell, and the hole's periodic images are removed by this study's own solution of Komsa and Pasquarello's model, with the layers' calculated optical permittivities. That leaves a lone hole at its nearest interface, with the thick layer on each side going on for ever, and with any layer of under 8.5 Å between them as it is. No layer has free carriers. The defect has the lowest form that a search found near its site, from starts that were built by rule or proposed by learned potentials. It's named as it was built, and its bonds show what it became. Only a few of the added and near atoms have a hole. Most near ones were picked for a bond to an added atom or for the largest change of their potential in our DFT code, so they aren't typical. Each charge has the spin that a search for lower electronic states found in our DFT code, and keeps it with the hole. Of the charges that stayed at the defect, those given are up to three that HSE06 has lowest as the Fermi level crosses the gap of 4H-SiC, with the one at its top, and the neutral one of a bare O vacancy. None under −4 was tried, and those over +4 only for some impurities and added protons. The defect's own images are removed by that model too, with static permittivities, and its cell is lined up with the clean stack at the far atoms. Each binding energy is calculated as a difference from the same line in a gas, and put on an absolute scale by the measured Al 2p at 79.33 eV in Al(C₅H₇O₂)₃ (as given in Schaaf, Lawrence Berkeley Laboratory preprint LBL-4176, 1975, on an old scale that is probably about 0.2 eV low). A shift uses no measured value. The valence edge of 4H-SiC is its bulk's, at the layer's middle in the clean stack, in each functional's own bands, and a crystal's includes spin–orbit coupling. Its distance from this cell's last filled level is our DFT code's, with r²SCAN's for PBEsol. A measurement from the Fermi level is higher by that level's height over the edge. Against measurements, this study's HSE06 values (r²SCAN's at metals) were off on average by 0.32 eV (28.4%) in 55 shifts of atoms at interfaces or defects (with the right sign in 50 of the 51 of 0.3 eV or more), 0.33 eV (12.1%) in 16 shifts between layers (with the right sign in 16 of the 16 of 0.3 eV or more) and 0.42 eV (42% of a typical shift of 1 eV) in 38 lines counted from another element's or from a metal's Fermi level. Our marks are 25% with nine right signs in ten for each of the first two groups, and 0.5 eV for the third. By those, the first misses. Without GeO₂'s values, whose miss led us to change Ge's PAW file, the first group was 0.29 eV (26.6%) off, and the first misses. 49 more measured values have no calculated one. A measured peak's assignment to a bonding is itself often inferred, and some were measured on another shell, as Ga's and Ge's 3d. As a test of the frozen core, HSE06's shifts between gas molecules were set against all-electron ΔSCF in PySCF: Al 2p was, on average over 2 shifts, 0.15 eV (12%) off. Each value is one atom's, in one small model, and atoms of one bonding differ by a few tenths of an eV in a glass. The core is frozen but for the hole."], "members": [{"member": "interstitial H, 2.8 Å into the amorphous Al₂O₃ from interface 1: Al197, bonded to the added H, with bonds to four O and one H", "note": "With the defect in charge −1, Al197 lies 1.6 Å from its own site in the clean stack; 4 bonds beyond the defect's own atoms have formed or broken, so the changes include a rearrangement of the stack.", "HSE06": -1.12, "r²SCAN": -1.12, "PBEsol": -1.04}, {"member": "interstitial H, 2.9 Å into the amorphous Al₂O₃ from interface 1: Al274, bonded to the added H, with bonds to three O and one H", "note": "With the defect in charge −1, 4 bonds beyond the defect's own atoms have formed or broken, so the changes include a rearrangement of the stack.", "HSE06": -1.57, "r²SCAN": -1.58, "PBEsol": -1.45}], "agreement": {"margin": 0.1, "all methods": {"on_each_member's_sign": {"agree": 2, "disagree": 0}, "on_each_pair's_order": {"agree": 1, "disagree": 0}}, "r²SCAN against HSE06": {"on_each_member's_sign": {"agree": 2, "disagree": 0}, "on_each_pair's_order": {"agree": 1, "disagree": 0}, "mean_difference": -0.005, "mean_absolute_difference_as_percent_of_the_mean_size": 0.4, "mean_absolute_difference_in_changes_between_members_as_percent_of_their_mean_size": 2.2}, "PBEsol against HSE06": {"on_each_member's_sign": {"agree": 2, "disagree": 0}, "on_each_pair's_order": {"agree": 1, "disagree": 0}, "mean_difference": 0.1, "mean_absolute_difference_as_percent_of_the_mean_size": 7.4, "mean_absolute_difference_in_changes_between_members_as_percent_of_their_mean_size": 8.9}}}, {"quantity": "the change that the defect makes in an atom's O 1s binding energy, in eV, with the defect in charge −1", "methods_and_checks": ["XPS binding energies by ΔSCF in VASP 6.6.1, with plane waves to 420 eV and PAW potentials, in the screened hybrid HSE06, the meta-GGA r²SCAN and the GGA PBEsol, each self-consistent. A binding energy is the total energy with one core electron taken from one atom, less the ground state's, with the atoms held. The valence electrons relax about the hole. The hole is spherical and has no spin, and the other core electrons are frozen, so there are no multiplets, spin–orbit splittings, satellites or widths. The structures were relaxed beforehand in our DFT code's HSE06. The runs have the one k-point (¼, ¼, ¼). The electron leaves the cell, and the hole's periodic images are removed by this study's own solution of Komsa and Pasquarello's model, with the layers' calculated optical permittivities. That leaves a lone hole at its nearest interface, with the thick layer on each side going on for ever, and with any layer of under 8.5 Å between them as it is. No layer has free carriers. The defect has the lowest form that a search found near its site, from starts that were built by rule or proposed by learned potentials. It's named as it was built, and its bonds show what it became. Only a few of the added and near atoms have a hole. Most near ones were picked for a bond to an added atom or for the largest change of their potential in our DFT code, so they aren't typical. Each charge has the spin that a search for lower electronic states found in our DFT code, and keeps it with the hole. Of the charges that stayed at the defect, those given are up to three that HSE06 has lowest as the Fermi level crosses the gap of 4H-SiC, with the one at its top, and the neutral one of a bare O vacancy. None under −4 was tried, and those over +4 only for some impurities and added protons. The defect's own images are removed by that model too, with static permittivities, and its cell is lined up with the clean stack at the far atoms. Each binding energy is calculated as a difference from the same line in a gas, and put on an absolute scale by the measured O 1s at 539.9 eV in H₂O (as given in Huang, J. Chem. Theory Comput., 20, 7990, 2024). A shift uses no measured value. The valence edge of 4H-SiC is its bulk's, at the layer's middle in the clean stack, in each functional's own bands, and a crystal's includes spin–orbit coupling. Its distance from this cell's last filled level is our DFT code's, with r²SCAN's for PBEsol. A measurement from the Fermi level is higher by that level's height over the edge. Against measurements, this study's HSE06 values (r²SCAN's at metals) were off on average by 0.32 eV (28.4%) in 55 shifts of atoms at interfaces or defects (with the right sign in 50 of the 51 of 0.3 eV or more), 0.33 eV (12.1%) in 16 shifts between layers (with the right sign in 16 of the 16 of 0.3 eV or more) and 0.42 eV (42% of a typical shift of 1 eV) in 38 lines counted from another element's or from a metal's Fermi level. Our marks are 25% with nine right signs in ten for each of the first two groups, and 0.5 eV for the third. By those, the first misses. Without GeO₂'s values, whose miss led us to change Ge's PAW file, the first group was 0.29 eV (26.6%) off, and the first misses. 49 more measured values have no calculated one. A measured peak's assignment to a bonding is itself often inferred, and some were measured on another shell, as Ga's and Ge's 3d. Of the shifts in the first two groups, O's 12 were 0.50 eV (32.1%) off. As a test of the frozen core, HSE06's shifts between gas molecules were set against all-electron ΔSCF in PySCF: O 1s was, on average over 15 shifts, 0.02 eV (1%) off. Each value is one atom's, in one small model, and atoms of one bonding differ by a few tenths of an eV in a glass. The core is frozen but for the hole."], "members": [{"member": "interstitial H, 2.8 Å into the amorphous Al₂O₃ from interface 1: O162, 2.7 Å from the defect's centre, with bonds to two Al and one Si", "note": "With the defect in charge −1, Al197 lies 1.6 Å from its own site in the clean stack; 4 bonds beyond the defect's own atoms have formed or broken, so the changes include a rearrangement of the stack.", "HSE06": 1.29, "r²SCAN": 1.28, "PBEsol": 1.25}, {"member": "interstitial H, 2.8 Å into the amorphous Al₂O₃ from interface 1: O238, 2.6 Å from the defect's centre, with bonds to three Al", "note": "With the defect in charge −1, Al197 lies 1.6 Å from its own site in the clean stack; 4 bonds beyond the defect's own atoms have formed or broken, so the changes include a rearrangement of the stack.", "HSE06": -1.38, "r²SCAN": -1.36, "PBEsol": -1.32}, {"member": "interstitial H, 2.9 Å into the amorphous Al₂O₃ from interface 1: O199, 2.0 Å from the defect's centre, with bonds to three Al", "note": "With the defect in charge −1, 4 bonds beyond the defect's own atoms have formed or broken, so the changes include a rearrangement of the stack.", "HSE06": -1.65, "r²SCAN": -1.66, "PBEsol": -1.52}, {"member": "interstitial H, 2.9 Å into the amorphous Al₂O₃ from interface 1: O226, 4.7 Å from the defect's centre, with bonds to two Al", "note": "With the defect in charge −1, 4 bonds beyond the defect's own atoms have formed or broken, so the changes include a rearrangement of the stack.", "HSE06": -0.73, "r²SCAN": -0.72, "PBEsol": -0.68}], "agreement": {"margin": 0.1, "all methods": {"on_each_member's_sign": {"agree": 4, "disagree": 0}, "on_each_pair's_order": {"agree": 6, "disagree": 0}}, "r²SCAN against HSE06": {"on_each_member's_sign": {"agree": 4, "disagree": 0}, "on_each_pair's_order": {"agree": 6, "disagree": 0}, "mean_difference": 0.0025, "mean_absolute_difference_as_percent_of_the_mean_size": 1.0, "mean_absolute_difference_in_changes_between_members_as_percent_of_their_mean_size": 1.2}, "PBEsol against HSE06": {"on_each_member's_sign": {"agree": 4, "disagree": 0}, "on_each_pair's_order": {"agree": 6, "disagree": 0}, "mean_difference": 0.05, "mean_absolute_difference_as_percent_of_the_mean_size": 5.5, "mean_absolute_difference_in_changes_between_members_as_percent_of_their_mean_size": 5.5}}}]}